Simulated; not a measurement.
{"formula": "Ag2Zn3", "space_group": "C2/m", "property": "electric field gradients and quadrupole couplings", "method": {"name": "r²SCAN", "program": "dft", "known_error": "In our tests on 74 crystals, 83 quadrupole couplings of various elements lay typically 10% from the measured ones, and within 25% four times in five, though small ones can be far off."}, "notes": ["The gradients are for atoms at rest. Vzz is the tensor's principal value of largest size. A coupling is the size of eQVzz/h, for the isotope's tabulated quadrupole moment Q (Stone, IAEA, INDC(NDS)-0833, 2021). A site's number counts its element's sites in the structure's order."], "caution": "Some of these results are doubtful; see the notes after them.", "values": {"sites": {"Ag": {"Vzz_1e21_V_per_m2": 0.86, "asymmetry": 0.58}, "Zn1": {"Vzz_1e21_V_per_m2": -1.16, "asymmetry": 0.64, "Vzz_axis": "at 90° to its shortest bond (to Zn)", "isotope": "67Zn", "quadrupole_coupling_size_MHz": 3.41, "highest_NQR_line_MHz": 0.958}, "Zn2": {"Vzz_1e21_V_per_m2": -0.67, "asymmetry": 0.84, "Vzz_axis": "towards a neighbouring Ag", "isotope": "67Zn", "quadrupole_coupling_size_MHz": 1.97, "highest_NQR_line_MHz": 0.534}}}, "structure": {"cell": {"a": 9.783, "b": 3.072, "c": 6.998, "beta": 133.62}, "sites": [["Ag", "4i", 0.1938, 0, 0.7811], ["Zn", "2a", 0, 0, 0], ["Zn", "4i", 0.3999, 0, 0.6154]], "relaxed_in": "r²SCAN", "starting_structure": "a calculated one from the Alexandria database"}, "ground_state": {"method": "r²SCAN", "program": "dft", "energy_above_hull_meV_per_atom": 27, "magnetic_order": "none"}, "notes_on_the_results": {"notes": ["At Ag, a coarser mesh of k-points may change the gradient by up to a quarter, or by 0.04 × 10²¹ V/m² where it is small.", "Where the asymmetry is near 1, Vzz's sign and axis say little."]}, "run_times": {"this_property": ["r²SCAN single point with electric field gradients, 2 runs (5 atoms): 14 s (2,700 k-points) and 25 s (5,184 k-points) on 16 vCPUs (AMD EPYC)."]}}